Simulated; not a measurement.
{"formula": "NiCl2", "space_group": "R-3m", "property": "band gap", "method": {"name": "HSE06, without phonons or spin–orbit coupling", "program": "dft", "known_error": "In our tests on 44 magnetic insulators of 3d metals, HSE06 missed the measured gap, mostly an edge of absorption, by 0.7 eV on average, and was usually too wide."}, "notes": ["Whether the gap is direct is judged in the zone of the magnetic cell, which is twice as large as the crystal's primitive cell and folds its bands.", "Excitations within a partly filled d shell can absorb light far below this gap.", "The remaining notes are on the crystal's structure and ground state.", "r²SCAN+U+rVV10 can choose the wrong magnetic order, or give one to a crystal that really has none."], "values": {"band_gap_eV": 4.24, "gap_type": "indirect", "least_direct_gap_eV": 4.35, "sizes_of_the_largest_moments_within_atomic_spheres_μB": {"Ni": 1.68, "Cl": 0.14}}, "measured": ["The measured band gap is 4.7 eV, a charge-transfer gap, at 100 K, by photoconductivity, on a single crystal, taken here to be of the form with space group R-3m (Ronda et al., Physical Review B, 1987).", "A measured gap includes the effects of vibrations and of spin–orbit coupling, which usually narrow it, and an optical one is lower again by the exciton's binding. Where the gap is indirect, a value that isn't said to be direct or indirect may be the lowest direct gap.", "Measured: band gap 4.7 eV.", "Measured: ordered moment 2.11 μB (CdCl2 type, for Ni).", "Measured: ordered moment 2.11 μB (for Ni)."], "structure": {"cell": {"a": 3.467, "c": 17.229}, "sites": [["Ni", "3a", 0, 0, 0], ["Cl", "6c", 0, 0, 0.2562]], "relaxed_in": "r²SCAN+U+rVV10 (U = 2.4 eV on Ni)", "starting_structure": "a measured one from the Crystallography Open Database"}, "ground_state": {"method": "r²SCAN+U+rVV10", "program": "dft", "energy_above_hull_meV_per_atom": 0, "band_gap_eV": 3.19, "magnetic_order": "antiferromagnetic"}, "run_times": {"this_property": ["HSE06 single point with band energies (6 atoms, 49 k-points, bands at 6 k-points, spin-polarised): 14 s on 16 vCPUs (AMD EPYC)."]}}